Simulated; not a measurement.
{"property": "migration barrier of a dopant or an impurity", "host": "SnO2", "host_structure": "rutile", "guest": "Sb", "defect": "interstitial Sb", "charge": 3, "unpaired_electrons": 0, "choice_of_charge": "A rough first look in r²SCAN tried the charges +5, +3, +1 and −1, and set aside −1, for which it had no lowest form that held its carriers. This one was taken as the lowest of the rest over part of the gap. It needn't be the stable one at a given Fermi level.", "definition": "The highest point of the lowest path that was found on which the guest can travel without end in at least one direction, counted from the defect's lowest form (a form is a relaxed local minimum), at a fixed charge and spin. As for diffusion in equilibrium, the path needn't pass through that form, though a guest that starts there has to get out of it first. The guest may take a host atom's site while that atom stays beside it (within 3.3 Å for the lowest form, unless the path has a lower one, and about 4.7 Å on the way, or 0.3 Å more in the larger cell). It leaves out the energy to form the defect, and any trapping at others.", "method": "Plane-wave PAW DFT in our DFT code, on the host's r²SCAN lattice, with the supercell fixed and all atoms free. Forms were relaxed from many starts and joined by climbing-image elastic bands, in r²SCAN at 420 eV, in 72 sites with one mean-value k-point. The search then went on from its low forms and hops in 270 sites with one mean-value k-point. In all it took 78 relaxations and 72 bands in r²SCAN. r²SCAN's barrier is from single points on the deciding structures, at 520 eV with 2×2×2 k-points. HSE06's adds to each of those the change from r²SCAN to HSE06 in the 72-site cell, where both relaxed the forms and the bands. HSE06 had no search of its own. The barrier has no spin polarisation. Single points at 420 eV, with the searches' k-points, then tested the lowest form and the highest saddle against r²SCAN's triplet and, if that lay under 2.5 eV above, against a start with opposite spins. Warnings about magnetism can come from those. A charged cell has a uniform background, and no correction, which would nearly cancel in a barrier. There is no zero-point, thermal, spin–orbit or added dispersion term.", "known_errors": "Against measured barriers of interstitials, r²SCAN missed 13 in covalent semiconductors, mostly silicon, by 0.11 eV on average (at worst 0.75 too low); 5 of H, Li and He in TiO₂, SnO₂ and In₂O₃ by 0.42 eV on average (at worst 1.15 too low); and 10 loosely measured ones, most in nitrides, by 0.43 eV on average (at worst 1.15 too low). HSE06 did about as well. None was of a halogen or in HfO₂, ZrO₂ or Al₂O₃, and a measured barrier can include trapping or be along a harder direction. The search can miss a lower form or path. A second one, with other random starts and twice the effort, moved 3 of 97 barriers by over 0.1 eV. VASP, on the same structures, came within 0.02 eV of 18 r²SCAN barriers of closed-shell defects in hosts with a gap, on average, and 0.11 at worst.", "migration_barrier_eV": {"r2SCAN": 1.44, "HSE06": 1.39}, "r2SCAN_barrier_is_for_travel": "along [1 -1 0]", "directions": {"about": "These are r²SCAN's as relaxed, and those by extent count from form A. Directions and planes are in the conventional cell, and stand for their equivalents, which together may span more dimensions than one path does. All but the lowest had a lighter search, and so are upper bounds.", "r2SCAN_barriers_by_extent_of_travel_eV": {"along [1 -1 0]": 1.44, "in all three dimensions": 1.73}}, "path": {"about": "Structures and energies here are r²SCAN's as relaxed, before the final single points, and energies count from form A. A letter stands for all of a form's copies by symmetry, and a hop may be taken either way. Up to five of the lowest forms are listed, with those on the path. Other atoms than those named may lie well off their sites.", "forms": {"A": {"r2SCAN_energy_eV": 0.0, "is": "Sb between the sites, with a displaced Sn atom 2.7 Å from it. Nearest to the guest are 4 O at 1.93 to 2.08 Å."}, "B": {"r2SCAN_energy_eV": 0.59, "is": "Sb on a site of Sn, with a displaced Sn atom 3.0 Å from it. Nearest to the guest are 4 O at 1.95 to 2.17 Å."}, "C": {"r2SCAN_energy_eV": 1.23, "is": "Sb between the sites. Nearest to the guest are 6 O at 1.94 to 2.03 Å."}, "D": {"r2SCAN_energy_eV": 1.36, "is": "Sb between the sites. Nearest to the guest are 4 O at 1.94 to 2.15 Å."}, "E": {"r2SCAN_energy_eV": 1.45, "is": "Sb between the sites. Nearest to the guest are 4 O at 1.95 to 2.08 Å and 1 O at 2.31 Å."}}, "hops": [{"hop": 1, "between": ["A", "A"], "largest_moves": "Sn by 1.9 Å and Sb by 1.1 Å", "r2SCAN_energies_along_it_eV": [0.0, 0.15, 0.88, 1.44, 0.86, 0.14, 0.0], "is_the_highest": true}, {"hop": 2, "between": ["A", "A"], "largest_moves": "Sb by 2.6 Å, Sn by 1.6 Å and Sn by 1.6 Å", "r2SCAN_energies_along_it_eV": [0.0, 0.4, 1.13, 1.24, 1.24, 1.18, 0.47, 0.0]}], "a_sequence_of_hops_that_repeats": [1, 2], "at_the_highest_saddle": "Nearest to the guest are 4 O at 1.96 to 2.13 Å and 2 O at 2.45 Å."}, "r2SCAN_as_relaxed_by_sites_in_the_supercell_eV": {"72": 1.31, "270": 1.44, "72, for the larger cell's form and saddle": 1.67}, "structures": {"about": "The cells are the host's r²SCAN ones. The atoms are those within 4.5 Å of the guest, in Å from it, as r²SCAN relaxed them. The saddle needn't lie beside the lowest form.", "space_group": "P4_2/mnm (136)", "conventional_cell_ang": [[4.76, 0.0, 0.0], [0.0, 4.76, 0.0], [0.0, 0.0, 3.2]], "supercell_ang": [[14.28, 0.0, 0.0], [0.0, 14.28, 0.0], [0.0, 0.0, 16.002]], "lowest_form": ["Sb 0.00 0.00 0.00", "O 0.54 -1.85 0.00", "O -0.01 0.70 1.86", "O -0.01 0.70 -1.86", "O 1.87 0.91 0.00", "Sn -2.66 -0.51 0.00", "O 0.34 2.93 0.00", "O -2.59 1.43 0.00", "O -2.14 -1.33 1.74", "O -2.14 -1.33 -1.74", "Sn 1.34 2.25 1.71", "Sn 1.34 2.25 -1.71", "O 2.73 -1.25 -1.61", "O 2.73 -1.25 1.61", "Sn -1.12 -0.32 -3.27", "Sn -1.12 -0.32 3.27", "Sn 1.37 -2.81 -1.65", "Sn 1.37 -2.81 1.65", "O 0.35 -1.79 -3.17", "O 0.35 -1.79 3.17", "Sn 3.70 -0.39 0.00", "O 2.28 1.23 3.22", "O 2.28 1.23 -3.22", "O -2.56 1.17 -3.15", "O -2.56 1.17 3.15", "O 2.24 -3.68 0.00", "O -2.02 3.58 1.61", "O -2.02 3.58 -1.61", "O -2.56 -3.61 0.00", "O -0.17 -4.16 -1.60", "O -0.17 -4.16 1.60"], "highest_saddle": ["Sb 0.00 0.00 0.00", "O -0.18 -0.17 -1.95", "O -0.18 -0.17 1.95", "O -0.39 -2.09 0.00", "O -2.09 -0.39 0.00", "O -0.46 2.40 0.00", "O 2.40 -0.46 0.00", "Sn 1.81 1.81 0.00", "Sn -1.63 -1.63 -1.79", "Sn -1.63 -1.63 1.79", "O 1.99 1.99 -1.92", "O 1.99 1.99 1.92", "Sn 0.92 0.93 -3.32", "Sn 0.92 0.92 3.32", "O 1.83 -2.87 -1.60", "O 1.83 -2.87 1.60", "O -2.87 1.83 -1.60", "O -2.87 1.83 1.60", "Sn 0.99 -3.84 0.00", "Sn -3.84 0.99 0.00", "Sn 3.34 -1.46 -1.61", "Sn -1.46 3.34 -1.61", "Sn 3.34 -1.46 1.61", "Sn -1.46 3.34 1.61", "O 2.38 -0.52 -3.20", "O -0.52 2.38 -3.20", "O 2.38 -0.52 3.20", "O -0.52 2.38 3.20", "O -0.61 -2.49 -3.29", "O -0.61 -2.49 3.29", "O -2.49 -0.61 -3.29", "O -2.49 -0.61 3.29"]}, "warnings_in_any_run_including_those_set_aside": {"cutoff_below_recommended": "The cutoff of 420 eV is below the recommended 500 eV.", "neb_end_point": "The last end point has a residual force of 0.0714 eV/Å, so the barrier from this end point is underestimated.", "lost_moment": "An atom or the cell lost its initial magnetic moment."}, "run_times": ["a first look at one charge, with several r²SCAN relaxations side by side, in our DFT code (73 atoms): 142 s on 16 vCPUs (AMD EPYC).", "a stretch of the search, which is many r²SCAN relaxations and elastic bands, in our DFT code, 4 runs (73 to 271 atoms): 136 to 6,505 s each on 16 vCPUs (AMD EPYC).", "r²SCAN single point, in our DFT code, 2 runs (73 atoms): 13 to 17 s each on 16 vCPUs (AMD EPYC).", "r²SCAN single point, at the higher cutoff and on the finer mesh, in our DFT code, 2 runs (271 atoms): 339 to 382 s each on 16 vCPUs (AMD EPYC).", "relaxations in r²SCAN and then in HSE06, in our DFT code (73 atoms): 89 s on 16 vCPUs (AMD EPYC).", "elastic bands in r²SCAN and then in HSE06, with their ends' relaxations, in our DFT code (73 atoms): 386 s on 16 vCPUs (AMD EPYC).", "HSE06 single point, in our DFT code (73 atoms): 54 s on 16 vCPUs (AMD EPYC).", "r²SCAN single points that test a closed shell against spin-polarised states, in our DFT code (271 atoms): 542 s on 16 vCPUs (AMD EPYC).", "r²SCAN and HSE06 single points that test a closed shell against spin-polarised states, in our DFT code, 2 runs (73 atoms): 283 to 311 s each on 16 vCPUs (AMD EPYC)."]}